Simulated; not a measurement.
{"molecule": "Ge(SH)4", "what": "The cross section and rate for the ionisation of tetrakis(sulfanyl)germane by electrons, with its polarisability, in the gas", "formula": "H4GeS4", "ligands": {"SH": "sulfanyl"}, "about": "Each species is calculated as one molecule in vacuum, in its lowest form found. Molecules are chosen to fill series, and some have never been made.", "series": ["The ions of M(SH)4, in the gas", "The ions of GeX4, in the gas", "The ions of GeH₄₋ₙ(SH)ₙ, in the gas", "The ions of Ge(SH)ₙ, in the gas"], "method": {"structure": "The lowest form found of the neutral, a singlet, from starts that the learned potential OrbMol-v2 proposed. It was relaxed in ωB97X-D3(BJ), in PySCF.", "cross_section": "The binary-encounter-Bethe (BEB) model of Kim and Rudd (Phys. Rev. A 50, 3954), a formula with no fitted constant, on the binding and kinetic energies of Hartree–Fock orbitals from PySCF 2.15.1. Those are in def2-TZVP. The level with the largest share (95%) of the orbital that ωB97X-D3(BJ)'s ion lacks is moved to ωB97M-V's vertical ionisation energy, as is any that lies above that, and the others keep Hartree–Fock's energies, which are often too deep. The rates depend strongly on those levels, so they're rougher than the peak. It's the total over all the ions that a collision gives, but leaves out excitation followed by autoionisation. Orbitals of like energies are listed together. Atoms beyond Ne have that basis uncontracted, and SBKJC core potentials, after Huo and Kim (Chem. Phys. Lett. 319, 576). Ionisation from those cores is left out.", "on_G₀W₀'s_levels": "The same sum, on ωB97X-D3(BJ)'s orbitals in that basis, with their binding energies from PySCF's G₀W₀ (density-fitted, by analytic continuation), and with no level moved. Each estimates a band of the photoelectron spectrum, without spin–orbit coupling, though beyond about 20 eV a real band often breaks up into satellites. Levels that DFT puts deeper than 40 eV only keep DFT's energies, and are marked so. A level's make-up is Löwdin's, in the free atoms' orbitals.", "dipole_and_polarisability": "ωB97M-V without its VV10 term, in PySCF, with all electrons in x2c-TZVPPall and diffuse functions. The polarisability is the electronic part alone, from the dipole in small static fields."}, "checks_against_measurements": ["On 13 measured peak cross sections of main-group molecules (etchants, CO2 and halides of Si, Ga, Ge and Sn), BEB on Hartree–Fock's levels is off by a mean of 1.54 Å² (20.6%), and it misses the limits that were set beforehand (20% in values, 50% in their differences, and 85% of those with the right sign). Its mean signed error is -9.8%, and its largest is 3.71 Å². Its differences between related molecules are 38% off, and 10 of the 11 that are clearly not zero have the right sign. On those 13, BEB on G₀W₀'s levels is off by 22.7%, and misses the limits too. On 7 more (alcohols, oxides of nitrogen and C2H2), which are too few to judge, the two are off by 12.5% and 20.6%, or 16.1% and 19.5% with a rough value for SiMe4.", "The rates, and the cross sections away from the peak, aren't checked.", "On 240 measured photoelectron bands up to 20 eV, of 50 small closed-shell molecules with no metal (matched in order), G₀W₀ is off by a mean of 0.24 eV (1.6%) and at most 1.0 eV, which passes the limit of 3% that was set beforehand. On 58 measured first bands of closed shells, many with heavy atoms, G₀W₀ is off by a mean of 0.15 eV (1.3%) and at most 0.5 eV, which passes the limit of 3% that was set beforehand. Radicals' aren't checked.", "On 16 measured polarisabilities (of hydrides, halides, three metallocenes and OsO4), ωB97M-V is off by a mean of 0.31 Å³ (3.6%), which passes the limit of 6% that was set beforehand, as do its trends. It had no case like this one, so this counts as unchecked."], "vertical_ionisation_energy_eV": {"ωB97M-V": 9.61, "PBE0-D3(BJ)": 9.11, "r²SCAN-D4": 8.83, "B2GP-PLYP-D3(BJ)": 9.31, "CCSD(T)": 9.57}, "Hartree–Fock_orbitals_[binding_eV,kinetic_eV,electrons]": [[10.2, 19.5, 2, "moved to the ionisation energy"], [10.5, 19.0, 4], [11.1, 17.4, 2], [12.0, 18.8, 2], [13.1, 16.5, 4], [14.7, 17.4, 2], [14.8, 19.4, 4], [16.4, 16.6, 2], [18.7, 14.9, 2], [26.3, 12.0, 6], [28.0, 9.2, 2]], "BEB_cross_section_Å²": {"10 eV": 0.0723, "12 eV": 1.04, "15 eV": 3.6, "20 eV": 8.28, "30 eV": 14.0, "50 eV": 18.0, "70 eV": 18.3, "100 eV": 17.1, "200 eV": 12.7, "500 eV": 7.09, "1000 eV": 4.21}, "its_peak": {"eV": 62, "Å²": 18.3}, "BEB_rate_coefficient_for_Maxwellian_electrons_m³_per_s": {"kT = 2 eV": {"value": 5.8e-16, "with_the_methods'_highest_and_lowest_ionisation_energies": [5.8e-16, 7.2e-16]}, "kT = 3 eV": {"value": 4.7e-15, "with_the_methods'_highest_and_lowest_ionisation_energies": [4.7e-15, 5.3e-15]}, "kT = 5 eV": {"value": 2.9e-14, "with_the_methods'_highest_and_lowest_ionisation_energies": [2.9e-14, 3.2e-14]}, "kT = 10 eV": {"value": 1.4e-13, "with_the_methods'_highest_and_lowest_ionisation_energies": [1.4e-13, 1.5e-13]}}, "on_G₀W₀'s_levels": {"G₀W₀_levels_[binding_eV,kinetic_eV,electrons,make-up]": [[9.7, 19.8, 2, "100% S 3p"], [10.1, 19.2, 4, "99% S 3p"], [10.5, 17.5, 2, "99% S 3p"], [11.4, 19.0, 2, "84% S 3p"], [12.4, 16.6, 4, "70% S 3p, 23% Ge 4p"], [13.9, 17.5, 2, "66% S 3p"], [13.9, 19.5, 4, "58% S 3p, 26% H 1s"], [15.4, 16.5, 2, "53% S 3p, 25% H 1s"], [17.3, 14.9, 2, "43% S 3p, 30% Ge 4s"], [22.6, 12.1, 6, "70% S 3s"], [24.0, 9.1, 2, "58% S 3s, 23% Ge 4s"]], "BEB_cross_section_Å²": {"10 eV": 0.0563, "12 eV": 1.42, "15 eV": 4.52, "20 eV": 9.66, "30 eV": 16.0, "50 eV": 20.1, "70 eV": 20.2, "100 eV": 18.7, "200 eV": 13.8, "500 eV": 7.65, "1000 eV": 4.53}, "its_peak": {"eV": 60, "Å²": 20.4}, "BEB_rate_coefficient_for_Maxwellian_electrons_m³_per_s": {"kT = 2 eV": 7.4e-16, "kT = 3 eV": 5.8e-15, "kT = 5 eV": 3.5e-14, "kT = 10 eV": 1.6e-13}, "agreement": "Its first level, at 9.69 eV, is 1% above ωB97M-V's vertical ionisation energy. Its peak is 11% above that on Hartree–Fock's levels, and its rate at kT = 3 eV is 23% above theirs."}, "in_ωB97M-V": {"dipole_moment_D": 0.01, "mean_polarisability_Å³": 17.6}, "atoms_in_ωB97X-D3(BJ)_Å": "Ge 0.000 0.000 0.000; S 0.714 -1.608 -1.322; H -0.215 -1.354 -2.253; S 1.606 0.107 1.500; H 0.894 0.901 2.312; S -1.980 -0.404 0.870; H -1.650 -1.654 1.223; S -0.339 1.904 -1.049; H 0.969 2.105 -1.260", "run_times": ["ωB97X-D3(BJ) relaxations of a neutral species, with its vibrations, and its single points in four functionals and with spin–orbit coupling, and its ions at that structure, its Hartree–Fock orbitals and its dipole in small fields, in PySCF (9 atoms): 420 s on 8 vCPUs (Intel Xeon).", "ωB97X-D3(BJ) single points of a neutral and its cation, with the neutral's Hartree–Fock orbitals and G0W0 levels, in PySCF (9 atoms): 108 s on 4 vCPUs (Intel Xeon)."]}